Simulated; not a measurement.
{"formula": "Cu3(SeO3)2Cl2", "space_group": "C2/m", "property": "dielectric response", "method": {"name": "r²SCAN+rVV10 finite displacements for the vibrations and the Born charges, by forces and Berry phases, and HSE06 perturbation theory for the electronic permittivity, at 0 K, in its magnetic order", "program": "dft", "known_error": "In our tests of this method on magnetic insulators in which HSE06 gave a value, most of them with a U, the electronic permittivity was typically 5% from the measured one (12 crystals, whose mean errors reached 10%), and the static one typically 7% (15, many measured at room temperature, whose mean errors reached 21%), but no tested crystal was made of layers or chains."}, "notes": ["Perturbation theory here doesn't take r²SCAN with spin, so the electronic permittivity is HSE06's, on the same structure.", "The indices and the reflectance, at normal incidence, hold well below the gap and above the vibrations, and the polarisability is by Clausius and Mossotti's relation. A single permittivity is a mean over directions, and the single index and the reflectance follow from the mean electronic permittivity. The principal indices are listed lowest first, and the birefringence is their spread.", "Tensors have x along a and y in the plane of a and b, and a Born tensor is that of the atom at its site's listed position, with a row for each direction of the field. An element's sites are numbered in the structure's order.", "The listed frequencies are harmonic, at Γ and transverse, with each degenerate set given once. Stability away from Γ wasn't calculated.", "The remaining notes are on the crystal's structure and ground state.", "r²SCAN binds monovalent Cu in oxides too weakly against divalent Cu and the metal, by about 0.1 eV for each Cu atom in our test against measurement. So it makes Cu₂O unstable against CuO and Cu, though the real one is stable. r²SCAN binds monovalent Cu in halides too weakly against divalent Cu and the metal, by 0.3 to 0.5 eV for each Cu atom in our tests against measurement. So it makes the real CuCl, CuBr and CuI unstable, and halides with less Cu too stable.", "Without a U, the gap in r²SCAN+rVV10 of a compound with moments on an open d shell can be several times too narrow.", "r²SCAN+rVV10 can choose the wrong magnetic order, or give one to a crystal that really has none."], "caution": "Some of these results are doubtful; see the notes after them.", "structure": {"cell": {"a": 8.96, "b": 6.164, "c": 7.545, "beta": 110.69}, "sites": [["Cu", "2a", 0, 0, 0], ["Cu", "4i", 0.4154, 0, 0.1645], ["Se", "4i", 0.1601, 0, 0.7353], ["Cl", "4i", 0.2904, 0, 0.3722], ["O", "4i", 0.3539, 0, 0.8675], ["O", "8j", 0.0821, 0.1913, 0.8524]], "relaxed_in": "r²SCAN+rVV10", "starting_structure": "a measured one from the Crystallography Open Database"}, "values": {"static_permittivity": 13.4, "electronic_permittivity": 3.8, "ionic_permittivity": 9.62, "refractive_index": 1.95, "principal_refractive_indices": [1.784, 2.018, 2.034], "birefringence": 0.251, "reflectance_below_the_gap": 0.103, "electronic_polarisability_Å3_per_formula_unit": 22.5, "static_permittivity_tensor": [[17.8, 0, 8.4], [0, 10.1, 0], [8.4, 0, 12.3]], "electronic_permittivity_tensor": [[3.89, 0, -0.42], [0, 4.07, 0], [-0.42, 0, 3.42]], "born_charges_e": [{"site": "Cu1", "mean": 1.79, "tensor": [[2.56, 0, -0.82], [0, 1.04, 0], [-0.6, 0, 1.78]]}, {"site": "Cu2", "mean": 2.18, "tensor": [[1.99, 0, 0.33], [0, 2.88, 0], [-0.11, 0, 1.68]]}, {"site": "Se", "mean": 3.15, "tensor": [[3.89, 0, -0.35], [0, 3.39, 0], [-0.3, 0, 2.16]]}, {"site": "Cl", "mean": -1.23, "tensor": [[-1.2, 0, 0.28], [0, -1.18, 0], [0.44, 0, -1.31]]}, {"site": "O1", "mean": -1.72, "tensor": [[-2.72, 0, -1.4], [0, -0.91, 0], [-0.31, 0, -1.54]]}, {"site": "O2", "mean": -1.64, "tensor": [[-1.62, 0.39, 0.78], [0.45, -2.35, -0.44], [0.29, 0.02, -0.94]]}], "infrared_active_frequencies_cm-1": [50, 80, 95, 141, 161, 171, 173, 243, 291, 300, 308, 343, 421, 538, 582, 637, 743, 807], "permittivity_that_each_adds": [5.7, 1.22, 0.37, 0.26, 0.03, 0.32, 0.13, 0.06, 0.23, 0.19, 0.02, 0.03, 0.11, 0.04, 0.35, 0.35, 0.17, 0.03], "other_optical_frequencies_cm-1": [52, 87, 101, 115, 118, 134, 171, 207, 222, 251, 314, 337, 433, 473, 593, 622, 742, 844], "highest_polar_longitudinal_frequency_cm-1": 837}, "ground_state": {"method": "r²SCAN+rVV10", "program": "dft", "energy_above_hull_meV_per_atom": 1, "magnetic_order": "antiferromagnetic"}, "notes_on_the_results": {"notes": ["Light that passes straight through the layers has indices of 1.960 and 2.018, which differ by 0.057.", "For a field straight across the layers the static permittivity is 12.3. Of the 9.62 that the ions add to the mean permittivity, 5.70 comes from the vibration at 50 cm⁻¹ (kinetic energy 69% Cl and 30% Cu) and 1.22 from that at 80 cm⁻¹ (66% Cl and 23% Se). The polar vibrations' mean frequency, weighted by what each adds and taken over inverse squares, is 61 cm⁻¹.", "The lowest optical vibration's kinetic energy is 69% Cl and 30% Cu, and the highest one's 90% O.", "Where the gap without exact exchange is narrow or closed, as it is here, HSE06's electronic permittivity can be far off.", "The structure's symmetry forbids piezoelectricity.", "For comparison, the crystal was relaxed again and calculated wholly in PBEsol, with a U of 7 eV on Cu, without dispersion forces. Its volume there is 12.7% larger. Its gap on the k-mesh is then 1.10 eV. That gives a mean electronic permittivity of 4.54 and a static one of 13.0, with the lowest vibration at 40 cm⁻¹. That relaxation, and any run in PBEsol with phonons or Berry phases, count in this record's times, but not in its values."]}, "run_times": {"this_property": ["r²SCAN+rVV10 finite-difference Γ-point phonons with their ground state, 2 runs (26 atoms, spin-polarised): 7.4 min (64 k-points) and 48 min (240 k-points) on 16 vCPUs.", "r²SCAN+rVV10 single point with Berry-phase polarisation, 25 runs (26 atoms, 150 k-points, spin-polarised): 36 s to 3.1 min each on 16 vCPUs, summing to 38 min.", "HSE06 single point (26 atoms, 24 k-points, spin-polarised): 38 s on 16 vCPUs (AMD EPYC).", "HSE06 DFPT permittivity and Born charges with their ground state (26 atoms, 24 k-points, further k-points of its own for the field's response, spin-polarised): 22 min on 32 vCPUs (Intel Xeon).", "PBEsol+U single point, 2 runs (26 atoms, 24 k-points, spin-polarised): 19 to 21 s each on 4 vCPUs (AMD EPYC).", "PBEsol+U search for the lowest filling of the orbitals (26 atoms, 8 k-points, spin-polarised, light settings): 37 s on 4 vCPUs (AMD EPYC).", "PBEsol+U relaxation, 3 runs (26 atoms, spin-polarised): from 13 s (24 k-points, 2 steps) to 81 s (24 k-points, 21 steps) on 16 vCPUs (AMD EPYC), summing to 2.0 min.", "PBEsol+U single point with band energies, 3 runs (26 atoms, 90 k-points, spin-polarised): from 19 s (bands at 10 k-points) to 44 s (bands at 73 k-points) on 16 vCPUs (AMD EPYC), summing to 92 s.", "PBEsol+U DFPT Γ-point phonons, permittivity and Born charges with their ground state (26 atoms, 60 k-points, further k-points of its own for the field's response, spin-polarised): 4.6 min on 16 vCPUs (AMD EPYC).", "PBEsol+U DFPT Γ-point phonons with their ground state (26 atoms, 210 k-points, spin-polarised): 9.5 min on 16 vCPUs (AMD EPYC).", "Together these used 42 vCPU-hours."]}}